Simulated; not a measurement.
{"formula": "Zr5Ga2C3", "space_group": "R-3m", "property": "vacancy", "of": {"defect": "Zr vacancy", "site": ["Zr", "6c", 0, 0, 0.1918], "charge": 0}, "method": {"name": "r²SCAN supercell, relaxed in a fixed cell", "program": "dft", "known_error": "In 25 pure metals the vacancy's energy was 0.3 eV from the measured one on average and up to 1.1 eV off; no alloy or metallic compound was checked, and of magnetic compounds only two oxides, whose O vacancies were 0.3 and 0.9 eV too high."}, "notes": ["It is in a supercell of 90 atoms that repeats every 10.0 Å.", "In the compound the chemical potential of Zr is at most its element's, and wherever it is lower, the vacancy costs less by as much.", "An element's sites are numbered in the order in which the structure lists them."], "values": {"formation_energy_with_its_atom_put_in_its_element_eV": 5.28, "the_same_with_no_atom_moved_eV": 6.29, "element_as": "ω-Zr (space group P6/mmm, lower in r²SCAN than its usual form)", "change_of_net_moment_muB": 0.0}, "structure": {"cell": {"a": 3.34, "c": 50.445}, "sites": [["Zr", "3a", 0, 0, 0], ["Zr", "6c", 0, 0, 0.1918], ["Zr", "6c", 0, 0, 0.2819], ["Ga", "6c", 0, 0, 0.0967], ["C", "3b", 0, 0, 0.5], ["C", "6c", 0, 0, 0.3614]], "relaxed_in": "r²SCAN", "starting_structure": "a calculated one, made by putting other elements into a structure from the Materials Project or the Crystallography Open Database and relaxing it with the learned potential PET-OMat"}, "ground_state": {"method": "r²SCAN", "program": "dft", "energy_above_hull_meV_per_atom": 16, "magnetic_order": "none"}, "notes_on_the_results": {"notes": ["Of the sites that DFT relaxed, the cheapest is Zr2.", "Relaxing moves the nearest atoms: 3 C by 0.15 Å outwards. The distances that shorten by 0.4 Å or more, to under 3.6 Å, are 6 Ga–Ga from 3.34 to 2.67 Å. Further out, 3 Ga move by 0.9 Å.", "A learned potential (PET-OMat) gave DFT its first guesses, and found no other low minimum by pushing the atoms around this vacancy. From the undistorted crystal, DFT reached the same energy. Two further starting structures for DFT had two opposite C inside the vacancy as a dimer, which published calculations find lowest in rock-salt carbides of Ti, Zr, Hf and V, though not of Nb or Ta (Smirnova et al., arXiv:2310.04841). Those gave no lower form. Also relaxed: Zr3, 0.22 eV higher (its largest move is Ga's 0.86 Å and its shortest new contact is Ga–Ga at 2.68 Å); Zr1 from its first guess, 2.39 eV higher (its largest move is C's 0.14 Å); Zr1 from a starting structure with a dimer, 7.62 eV higher (its largest move is C's 2.44 Å and its shortest new contact is C–C at 1.56 Å). That comparison is only on the relaxation's coarser k-points."]}, "run_times": {"this_property": ["The learned potential PET-OMat, relaxations of a supercell with a vacancy (89 atoms, 3 defect positions): 64 s on 16 vCPUs (AMD EPYC).", "r²SCAN relaxation in a fixed cell, 5 runs (89 atoms, 15 k-points): from 38 s (5 steps) to 97 s (6 steps) on 16 vCPUs, summing to 5.6 min.", "r²SCAN relaxation in a fixed cell, 3 runs (15 k-points): from 6 s (90 atoms, 4 steps) to 9 s (89 atoms, 8 steps) on one H100 GPU, summing to 23 s.", "r²SCAN single point, 15 runs: from 10 s (10 atoms, 135 k-points) to 15 min (89 atoms, 15 k-points, spin-polarised) on 4 vCPUs, summing to 72 min.", "r²SCAN single point, 3 runs (89 atoms, 15 k-points, spin-polarised): 54 s to 1.8 min each on 16 vCPUs (AMD EPYC), summing to 3.9 min.", "r²SCAN single point, 2 runs (89 atoms): 5 s (15 k-points, spin-polarised) and 10 s (108 k-points) on one H100 GPU.", "Together these used 7.6 vCPU-hours and 38 s of an H100.", "Its runs, timed or not, include those on the perfect crystal, but not any shared ones behind its element's energy."]}}